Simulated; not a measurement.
{"formula": "AgOF", "space_group": "P-1", "property": "effective masses", "method": {"name": "r²SCAN without spin–orbit coupling or phonons, as the bare bands' conductivity masses, averaged over each edge's carriers at 300 K", "program": "The DFT code and BoltzTraP2 26.3.1", "known_error": "We have no test on magnets, whose masses depend strongly on the functional."}, "notes": ["A carrier's mass is the harmonic mean over directions.", "The distance to the next band is the least at one k-point, among the states within 0.1 eV of the edge.", "The moments are held in their order, which a real crystal may have lost at 300 K. Another order, even of nearly the same energy, can halve or double a heavy mass.", "Values are capped at 50 mₑ. A heavier mass is only rough, and the interpolation's noise can make it far too light.", "The remaining notes are on the crystal's structure and ground state.", "Where the moments lie on non-metals, the gap in r²SCAN can be far narrower than a hybrid functional's.", "r²SCAN can choose the wrong magnetic order, or give one to a crystal that really has none."], "caution": "Some of these results are doubtful; see the notes after them.", "structure": {"cell": {"a": 3.231, "b": 3.597, "c": 7.81, "alpha": 96.24, "beta": 95.24, "gamma": 88.15}, "sites": [["Ag", "2i", 0.1942, 0.21, 0.3349], ["O", "2i", -0.0603, 0.1385, 0.0457], ["F", "2i", 0.3087, 0.2876, 0.6453]], "relaxed_in": "r²SCAN", "starting_structure": "a calculated one from the Alexandria database"}, "values": {"electron_mass_mₑ": 2.7, "electron_masses_by_direction_mₑ": {"at 18° from [111]": 1.9, "at 27° from a": 2.5, "at 26° from [01−1]": 5.9}, "electron_density_of_states_mass_mₑ": 2.6, "effective_density_of_conduction_states_at_300_K_per_cm3": 1.1e+20, "distance_to_the_next_conduction_band_of_its_spin_eV": 0.39, "hole_mass_mₑ": 1.4, "hole_masses_by_direction_mₑ": {"at 14° from the normal to the ac plane": 0.78, "at 12° from a": 1.2, "normal to the ab plane": "over 50"}, "hole_density_of_states_mass_mₑ": 3.5, "effective_density_of_valence_states_at_300_K_per_cm3": 1.6e+20, "distance_to_the_next_valence_band_of_its_spin_eV": 0.01}, "ground_state": {"method": "r²SCAN", "program": "dft", "energy_above_hull_meV_per_atom": 48, "magnetic_order": "antiferromagnetic"}, "notes_on_the_results": {"notes": ["Holes: 0.78 mₑ at 14° from the normal to the ac plane, 1.23 at 12° from a and 220 normal to the ab plane, with a harmonic mean of 1.43. Their density-of-states mass, with all bands and valleys, is 3.46 mₑ. At the edge's own wavevector, the next band of its spin lies 0.03 eV lower. Among the states within 0.1 eV of the edge, that vertical distance falls to about 0.01 eV.", "The gap of these bands, 0.74 eV, is well under HSE06's, 1.78, so their edges may be other states than the real ones, or have other shapes.", "The magnetic cell is twice as large as the crystal's primitive cell. That folds the bands, so the next band can be the same one, brought from another wavevector.", "The remaining notes are on the crystal's structure and ground state.", "The crystal's relaxation moved far from the starting structure."]}, "run_times": {"this_property": ["r²SCAN single point with band energies, 5 runs (12 atoms, 224 k-points, spin-polarised): from 16 s (bands at 320 k-points) to 32 s (bands at 300 k-points) on 16 vCPUs (AMD EPYC), summing to 1.7 min.", "BoltzTraP2, band interpolation and Boltzmann transport (12 atoms, 10 bands, 667 irreducible k-points): 13 s on 4 vCPUs (Intel Xeon).", "Together these used 29 vCPU-minutes."]}}